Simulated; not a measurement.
{"formula": "BiIn2S4", "space_group": "Imma", "property": "phonon spectrum", "method": {"name": "harmonic phonons by finite displacements in r²SCAN+rVV10", "program": "Our DFT code for the forces and phonopy 4.13 for the interpolation, with our own scripts for the force constants and sums", "known_error": "In our tests of r²SCAN, 11 of 136 crystals with a measured structure had an imaginary mode, and in 7 crystals whose lowest mode was at 20i to 73i cm⁻¹, VASP's lay within 9 cm⁻¹ of it."}, "notes": ["The force constants are from frozen waves at 5 distinct wavevectors, on a superlattice that is at least 15 Å across. The softest waves were calculated again with more k-points.", "The electrons are smeared by 0.15 eV, which weakens any anomaly that comes from the Fermi surface.", "The zone's boundary is listed only where a wave doubles the cell.", "In a metal an imaginary mode can depend on the functional: in our test on a compound without moments, one of about 70i cm⁻¹ in r²SCAN was a real 75 in PBEsol.", "The k-points can move a metal's low modes far: in our tests a denser mesh raised one by half in one metal, and made a large imaginary one real in another.", "A negative frequency is an imaginary one.", "Wavevectors q are in the reciprocal axes of the conventional cell.", "The vibrations are calculated without spin–orbit coupling, which can shift them with such heavy atoms.", "The remaining notes are on the crystal's structure and ground state.", "Another structure of this formula, one built by analogy with a form of BiGa₂S₄, in space group P4/nnc, lies 79 meV per atom below the crystal."], "caution": "Some of these results are doubtful; see the notes after them.", "values": {"has_imaginary_modes": true, "most_imaginary_frequency_cm-1": -24, "most_imaginary_at": "q = (1/2, 1/2, 0)", "highest_frequency_cm-1": 297, "optical_frequencies_at_gamma_cm-1": [39, 41, 43, 54, 54, 54, 65, 66, 83, 90, 96, 130, 135, 136, 140, 145, 148, 149, 152, 161, 173, 173, 178, 187, 193, 202, 206, 207, 213, 217, 225, 231, 247, 253, 261, 261, 271, 276, 292], "frequencies_at_zone_boundary_cm-1": {"q = (1/2, 1/2, 0)": [-24, -24, 30, 30, 50, 50, 57, 57, 62, 62, 85, 85, 99, 99, 111, 111, 119, 119, 125, 125, 136, 136, 156, 156, 172, 172, 182, 182, 188, 188, 199, 199, 209, 209, 229, 229, 256, 256, 261, 261, 272, 272], "q = (0, 0, 1)": [-21, 18, 38, 43, 47, 49, 62, 62, 63, 63, 79, 92, 105, 105, 106, 109, 130, 131, 131, 133, 137, 142, 143, 153, 156, 169, 171, 195, 195, 199, 205, 207, 218, 222, 233, 233, 235, 245, 247, 263, 267, 293], "q = (0, 1/2, 1/2)": [-19, 16, 24, 37, 38, 43, 46, 57, 59, 62, 63, 78, 94, 100, 106, 115, 128, 130, 134, 139, 140, 143, 147, 149, 163, 178, 184, 195, 199, 200, 202, 205, 205, 212, 219, 231, 249, 261, 261, 267, 275, 280], "q = (1/2, 0, 1/2)": [26, 30, 40, 41, 44, 52, 53, 57, 59, 61, 72, 89, 100, 112, 118, 118, 124, 125, 130, 131, 137, 142, 163, 176, 180, 186, 190, 191, 192, 196, 198, 210, 213, 218, 229, 231, 246, 248, 261, 264, 269, 286]}, "dispersion_cm-1": {"(ζ, 0, 0)": {"ζ = 0": [0, 0, 0, 39, 41, 43, 54, 54, 54, 65, 66, 83, 90, 96, 131, 135, 136, 140, 145, 148, 149, 152, 161, 173, 173, 178, 187, 193, 202, 206, 207, 213, 217, 225, 231, 247, 253, 261, 261, 271, 276, 292], "ζ = 1/2*": [-14, 32, 35, 43, 48, 52, 54, 58, 60, 63, 84, 85, 93, 109, 113, 125, 125, 128, 134, 140, 149, 153, 163, 164, 171, 177, 182, 188, 192, 198, 202, 204, 209, 212, 228, 238, 247, 247, 260, 264, 270, 284], "ζ = 1": [-21, 18, 38, 43, 47, 49, 62, 62, 63, 63, 79, 92, 105, 105, 106, 109, 130, 131, 131, 133, 137, 142, 143, 153, 156, 169, 171, 195, 195, 199, 205, 207, 218, 222, 233, 233, 235, 245, 247, 263, 267, 293]}, "(0, ζ, 0)": {"ζ = 0": [0, 0, 0, 39, 41, 43, 54, 54, 54, 65, 66, 83, 90, 96, 131, 135, 136, 140, 145, 148, 149, 152, 161, 173, 173, 178, 187, 193, 202, 206, 207, 213, 217, 225, 231, 247, 253, 261, 261, 271, 276, 292], "ζ = 1/2*": [-33, 28, 34, 35, 37, 41, 47, 57, 62, 66, 67, 70, 99, 103, 109, 114, 125, 127, 132, 141, 145, 146, 149, 158, 167, 172, 179, 184, 184, 197, 199, 209, 210, 212, 215, 236, 254, 260, 261, 266, 269, 283], "ζ = 1": [-21, 18, 38, 43, 47, 49, 62, 62, 63, 63, 79, 92, 105, 105, 106, 109, 130, 131, 131, 133, 137, 142, 143, 153, 156, 169, 171, 195, 195, 199, 205, 207, 218, 222, 233, 233, 235, 245, 247, 263, 267, 293]}, "(0, 0, ζ)": {"ζ = 0": [0, 0, 0, 39, 41, 43, 54, 54, 54, 65, 66, 83, 90, 96, 131, 135, 136, 140, 145, 148, 149, 152, 161, 173, 173, 178, 187, 193, 202, 206, 207, 213, 217, 225, 231, 247, 253, 261, 261, 271, 276, 292], "ζ = 1/2*": [-18, -4, 34, 44, 45, 50, 56, 59, 60, 63, 65, 87, 90, 92, 127, 132, 133, 135, 136, 147, 148, 152, 154, 163, 172, 179, 184, 185, 189, 205, 206, 207, 219, 222, 230, 231, 250, 250, 253, 270, 270, 297], "ζ = 3/4*": [-25, 26, 29, 45, 47, 47, 60, 62, 63, 63, 73, 91, 97, 98, 113, 120, 132, 132, 133, 134, 145, 146, 154, 156, 164, 166, 173, 192, 192, 202, 206, 207, 219, 222, 225, 233, 244, 247, 247, 266, 268, 295], "ζ = 1": [-21, 18, 38, 43, 47, 49, 62, 62, 63, 63, 79, 92, 105, 105, 106, 109, 130, 131, 131, 133, 137, 142, 143, 153, 156, 169, 171, 195, 195, 199, 205, 207, 218, 222, 233, 233, 235, 245, 247, 263, 267, 293]}}, "density_of_states": {"bin_width_cm-1": 20, "percent_of_modes": [2, 6, 11, 6, 4, 6, 11, 8, 7, 10, 9, 5, 6, 7, 2], "percent_imaginary": 1.4}, "mean_frequency_cm-1": null, "zero_point_energy_meV_per_atom": null, "vibrational_entropy_J_per_K_mol_atoms": null, "isochoric_heat_capacity_J_per_K_mol_atoms": null}, "structure": {"cell": {"a": 7.875, "b": 8.095, "c": 11.25}, "sites": [["Bi", "4a", 0, 0, 0], ["In", "4c", 0.25, 0.25, 0.25], ["In", "4e", 0, 0.25, 0.6342], ["S", "8h", 0, 0.024, 0.2501], ["S", "8i", 0.2487, 0.25, 0.0102]], "relaxed_in": "r²SCAN+rVV10", "starting_structure": "a calculated one from the Alexandria database"}, "ground_state": {"method": "r²SCAN+rVV10", "program": "our DFT code", "energy_above_hull_meV_per_atom": 120, "magnetic_order": "none"}, "notes_on_the_results": {"notes": ["There are imaginary modes at 3 of the 5 wavevectors that were calculated. The lowest calculated mode is 24i cm⁻¹ at q = (1/2, 1/2, 0). It has 38% of its kinetic energy on In, 38% on S and 24% on Bi. S moves furthest. So the crystal, as calculated, would probably distort at 0 K, unless zero-point motion prevents it. Heat can make such a structure stable, which harmonic phonons can't show. The interpolation between the waves goes down to 35i cm⁻¹, which may be its own error.", "The sums over the modes don't count as values, since they need every mode to be real. With every imaginary mode, which is 1.4% of all, taken as a real one of the same size, the sums over the zone give a mean frequency of 146 cm⁻¹, a zero-point energy of 27.1 meV per atom, and at 298 K an entropy of 39.5 and a heat capacity of 23.7 J/(K·mol of atoms).", "The dispersion's lines are in the reciprocal axes of the conventional cell, and run from Γ up to the wave that doubles the primitive cell. A point with * is interpolated, which is least sure for the lowest branches, and can make a real mode imaginary. A mode with * that lies below the lowest calculated one may be the interpolation's own error. Here the interpolation may well make the lowest modes too soft.", "The remaining notes are on the crystal's structure and ground state.", "Spin–orbit coupling takes the ground state's density of states at the Fermi level from 0.25 to 0.30 per eV per atom."]}, "run_times": {"this_property": ["Our DFT code, r²SCAN+rVV10 single point, 114 runs: from 12 s (14 atoms, 128 k-points) to 3.6 min (28 atoms, 192 k-points) on 16 vCPUs (AMD EPYC), summing to 2.4 h.", "phonopy, phonon spectrum and thermal properties from given force constants (14 atoms): 2 s on 4 vCPUs (AMD EPYC).", "phonopy, phonon density of states from given force constants (14 atoms): 2 s on 4 vCPUs (AMD EPYC).", "phonopy, phonon dispersion from given force constants (14 atoms): 2 s on 4 vCPUs (AMD EPYC).", "Together these used 39 vCPU-hours."]}}